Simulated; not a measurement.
{"material": "amorphous Sc₀.₇Hf₀.₃O₁.₆₅ on Si", "family": "amorphous insulators on silicon, germanium and other cubic channels", "design": {"channel": "Si", "host": "Sc", "guest": "Hf", "share": 0.3, "nitrogen": 0}, "what": "one periodic stack of amorphous Sc₀.₇Hf₀.₃O₁.₆₅ and Si(001), with two interfaces", "formula": "Hf13Sc30O87Si88", "method": "A stack is periodic, with two abrupt interfaces on Si(001), and has no native oxide, interlayer, hydrogen or fixed charge. The insulator has just enough extra anions to take the electrons of the faces' cut bonds. The insulator was melted and quenched between the faces by the learned potential PET-MAD, with every mass set to 25 u, under restraints that keep the channel whole, its back bonds free of anions, the anions apart and the film unpolarised. Then r²SCAN relaxed it for up to about eight steps at one k-point, with the channel's inner planes held, and lined up the two sides by the potentials at their atoms. The insulator's edges are medians over 6 cells of the glass alone, which PET-MAD quenched and r²SCAN relaxed. They are from PBE0 with 1/ε∞ of exact exchange, in one snapshot of PET-MAD's zero-point and 300 K vibrations. The channel's edges are HSE06's at r²SCAN's lattice, with the valence edge raised as spin–orbit coupling raises r²SCAN's. The code is our DFT code, but for the channel's lattice and spin–orbit shift and the glass's ε∞, which are VASP's.", "check_against_measurements": {"summary": "This method failed its check, against internal photoemission from one group on 12 channels and photoemission from seven groups on silicon. Between channels, a change in the insulator's conduction edge over the channel's valence edge was 0.68 eV off (root mean square), where 0.5 was allowed and predicting no change gives 0.70. A change of insulator was 0.69 eV off for electrons, against 0.64, and 0.87 for holes, against 0.92. Without silica, both were about twice as far off as predicting no change. Against internal photoemission, the conduction edges of insulators other than silica lay 0.5 eV too low on silicon, on average, and 0.5 eV too high on germanium. Barriers for holes were 0.7 eV too high on average, and Al₂O₃'s and HfO₂'s on silicon 0.9 to 2.3 eV too high. Nine of the alloy channels weren't compared, SiGe among them. The channel's gap, which the barrier for electrons subtracts, is unchecked, as are the density, the permittivity and the bonds.", "properties": {}}, "caveats": ["The potential feels no long-range field, and it sets where the ions near the interface end up, and so the interface's dipole. Melting eight pairs again in r²SCAN moved their mean barriers by up to 0.7 eV, and the standard errors leave that out.", "A stack has a gap if r²SCAN gives it over 0.3 eV at its one k-point. The others are averaged in, and the mean is unsound if they are the majority.", "By our own rule, a cell is partly crystallised if its cations' strongest Bragg peak is over half a perfect crystal's. Glassy ones have 0.15 to 0.4 of it, and some lie between.", "The hybrid's gaps of these glasses can miss those of real films by about 2 eV either way. Silica's is 9.9 eV against a measured 8.9 (Afanas'ev and Stesmans, 2000)."], "against_photoemission": "This very pair wasn't compared. In the check's Sc₂O₃ on Si, the insulator's conduction edge over the channel's valence edge is 0.33 eV below one group's measured value, and the barrier for holes is 0.51 eV above what follows from that group's gap of the insulator. This design may miss by another amount.", "this_stack": {"electron_barrier_ev": 1.727, "hole_barrier_ev": 3.124, "r2scan_gap_at_one_k_point_ev": 1.191}, "mean_of_all_stacks": {"electron_barrier_ev": 1.392, "hole_barrier_ev": 3.458, "percent_with_a_gap": 100.0}, "partly_crystallised": false, "strongest_bragg_peak_of_the_cations": 0.307, "mean_atom_of_the_channel_faces": {"bonds_to_insulator_anions": 2.0, "bonds_to_insulator_cations": 0.0, "bonds_along_the_face": 0.0, "share_with_under_four_bonds": 0.0}, "largest_force_left_ev_angstrom": 0.117, "quench_ps": 13.8, "structure_from_learned_potential": {"lattice_angstrom": [[10.88, 0.0, 0.0], [0.0, 10.88, 0.0], [0.0, 0.0, 30.237]], "sites_fractional": [["Si", 0.0257, 0.0257, 0.4509], ["Si", 0.2278, 0.238, 0.4528], ["Si", 0.0199, 0.5166, 0.4516], ["Si", 0.2326, 0.721, 0.4562], ["Si", 0.4893, 0.0274, 0.4559], ["Si", 0.7316, 0.1968, 0.453], ["Si", 0.5213, 0.5157, 0.4518], ["Si", 0.7196, 0.7388, 0.4507], ["Si", 0.1204, 0.3742, 0.4054], ["Si", 0.3696, 0.1353, 0.4052], ["Si", 0.1323, 0.8734, 0.4099], ["Si", 0.3742, 0.6207, 0.4075], ["Si", 0.6316, 0.3651, 0.4113], ["Si", 0.8785, 0.1177, 0.403], ["Si", 0.601, 0.875, 0.4082], ["Si", 0.8725, 0.6286, 0.4089], ["Si", 0.997, 0.2509, 0.3593], ["Si", 0.2513, 0.9988, 0.3614], ["Si", 0.0003, 0.7533, 0.3627], ["Si", 0.2505, 0.4962, 0.3609], ["Si", 0.5017, 0.2541, 0.3612], ["Si", 0.7434, 0.9917, 0.3613], ["Si", 0.4935, 0.7468, 0.3602], ["Si", 0.7512, 0.4973, 0.3631], ["Si", 0.125, 0.125, 0.3148], ["Si", 0.375, 0.375, 0.3148], ["Si", 0.125, 0.625, 0.3148], ["Si", 0.375, 0.875, 0.3148], ["Si", 0.625, 0.125, 0.3148], ["Si", 0.875, 0.375, 0.3148], ["Si", 0.625, 0.625, 0.3148], ["Si", 0.875, 0.875, 0.3148], ["Si", 0.0, 0.0, 0.2699], ["Si", 0.25, 0.25, 0.2699], ["Si", 0.0, 0.5, 0.2699], ["Si", 0.25, 0.75, 0.2699], ["Si", 0.5, 0.0, 0.2699], ["Si", 0.75, 0.25, 0.2699], ["Si", 0.5, 0.5, 0.2699], ["Si", 0.75, 0.75, 0.2699], ["Si", 0.125, 0.375, 0.2249], ["Si", 0.375, 0.125, 0.2249], ["Si", 0.125, 0.875, 0.2249], ["Si", 0.375, 0.625, 0.2249], ["Si", 0.625, 0.375, 0.2249], ["Si", 0.875, 0.125, 0.2249], ["Si", 0.625, 0.875, 0.2249], ["Si", 0.875, 0.625, 0.2249], ["Si", 0.0, 0.25, 0.1799], ["Si", 0.25, 0.0, 0.1799], ["Si", 0.0, 0.75, 0.1799], ["Si", 0.25, 0.5, 0.1799], ["Si", 0.5, 0.25, 0.1799], ["Si", 0.75, 0.0, 0.1799], ["Si", 0.5, 0.75, 0.1799], ["Si", 0.75, 0.5, 0.1799], ["Si", 0.125, 0.125, 0.1349], ["Si", 0.375, 0.375, 0.1349], ["Si", 0.125, 0.625, 0.1349], ["Si", 0.375, 0.875, 0.1349], ["Si", 0.625, 0.125, 0.1349], ["Si", 0.875, 0.375, 0.1349], ["Si", 0.625, 0.625, 0.1349], ["Si", 0.875, 0.875, 0.1349], ["Si", 0.0002, 1.0, 0.0902], ["Si", 0.2534, 0.2521, 0.0874], ["Si", 0.0012, 0.4942, 0.0899], ["Si", 0.2512, 0.7531, 0.0889], ["Si", 0.5049, 0.9945, 0.0873], ["Si", 0.7508, 0.2529, 0.0904], ["Si", 0.4945, 0.5026, 0.0906], ["Si", 0.754, 0.7502, 0.087], ["Si", 0.1293, 0.383, 0.0412], ["Si", 0.3826, 0.124, 0.0427], ["Si", 0.1212, 0.8757, 0.0439], ["Si", 0.3805, 0.6321, 0.0433], ["Si", 0.6181, 0.3757, 0.0477], ["Si", 0.8855, 0.1352, 0.0459], ["Si", 0.6325, 0.8742, 0.0375], ["Si", 0.8776, 0.6128, 0.0438], ["Si", 0.0296, 0.2353, 0.9959], ["Si", 0.2362, 0.0168, 0.0006], ["Si", 0.0169, 0.7241, 0.0002], ["Si", 0.2358, 0.5326, 0.9977], ["Si", 0.5258, 0.2348, 0.9979], ["Si", 0.7483, 0.0321, 0.9998], ["Si", 0.5272, 0.7214, 0.9932], ["Si", 0.7265, 0.506, 0.0007], ["O", 0.4067, 0.0227, 0.5002], ["Sc", 0.6309, 0.7702, 0.7106], ["O", 0.5078, 0.6919, 0.5738], ["O", 0.7371, 0.6358, 0.7399], ["Sc", 0.4639, 0.4199, 0.8096], ["O", 0.6565, 0.1407, 0.797], ["O", 0.3219, 0.7273, 0.6438], ["O", 0.5644, 0.8777, 0.6596], ["O", 0.1345, 0.1236, 0.471], ["O", 0.865, 0.9168, 0.8489], ["O", 0.8496, 0.4492, 0.821], ["Sc", 0.9508, 0.0842, 0.6148], ["O", 0.2357, 0.2465, 0.8896], ["Sc", 0.222, 0.7864, 0.9186], ["Sc", 0.3125, 0.7467, 0.5684], ["O", 0.1122, 0.6744, 0.6968], ["Sc", 0.7304, 0.5901, 0.8063], ["Sc", 0.8907, 0.3283, 0.5325], ["O", 0.6133, 0.6668, 0.8459], ["O", 0.055, 0.6175, 0.7872], ["O", 0.5057, 0.0689, 0.7118], ["Hf", 0.8783, 0.8884, 0.913], ["Sc", 0.4478, 0.5527, 0.6368], ["Sc", 0.3623, 0.3936, 0.5489], ["O", 0.3587, 0.4862, 0.8593], ["O", 0.2, 0.1543, 0.7639], ["Sc", 0.9166, 0.6456, 0.6993], ["O", 0.3605, 0.8032, 0.8719], ["Sc", 0.3144, 0.0595, 0.721], ["O", 0.9447, 0.9812, 0.4915], ["O", 0.6978, 0.2941, 0.7234], ["O", 0.7405, 0.4241, 0.5439], ["O", 0.9673, 0.5859, 0.6358], ["O", 0.2774, 0.9679, 0.9522], ["Sc", 0.79, 0.2469, 0.9405], ["Hf", 0.2947, 0.3949, 0.7255], ["O", 0.1554, 0.6646, 0.8803], ["O", 0.2833, 0.2981, 0.4975], ["O", 0.4818, 0.48, 0.5029], ["O", 0.0193, 0.2059, 0.6668], ["O", 0.7123, 0.9213, 0.7363], ["Sc", 0.9404, 0.3839, 0.6517], ["O", 0.7585, 0.4348, 0.6459], ["O", 0.5334, 0.4471, 0.586], ["O", 0.7637, 0.2349, 0.877], ["O", 0.3325, 0.2516, 0.6831], ["Sc", 0.7501, 0.2978, 0.7866], ["O", 0.9742, 0.2655, 0.9467], ["O", 0.7671, 0.416, 0.961], ["O", 0.1046, 0.4119, 0.8313], ["Sc", 0.3396, 0.7125, 0.7219], ["O", 0.8987, 0.929, 0.5752], ["O", 0.7628, 0.6789, 0.5754], ["Sc", 0.3628, 0.3609, 0.9087], ["Hf", 0.163, 0.5866, 0.6381], ["O", 0.2879, 0.9255, 0.5831], ["Hf", 0.1587, 0.0847, 0.9074], ["O", 0.111, 0.127, 0.5828], ["O", 0.4857, 0.2789, 0.9496], ["O", 0.9577, 0.0393, 0.7462], ["O", 0.1188, 0.7375, 0.5966], ["O", 0.0769, 0.9134, 0.9093], ["O", 0.7495, 0.8117, 0.4955], ["Sc", 0.0446, 0.1986, 0.7349], ["O", 0.8062, 0.778, 0.6582], ["O", 0.4675, 0.257, 0.8511], ["O", 0.4659, 0.7584, 0.9466], ["Hf", 0.9333, 0.77, 0.6059], ["O", 0.2716, 0.0331, 0.8596], ["O", 0.7061, 0.8308, 0.9175], ["O", 0.3891, 0.0246, 0.7857], ["Sc", 0.9749, 0.0149, 0.8148], ["Sc", 0.5714, 0.9849, 0.7721], ["Hf", 0.201, 0.2224, 0.6318], ["Sc", 0.6239, 0.038, 0.6396], ["O", 0.6517, 0.1475, 0.9843], ["O", 0.2904, 0.7522, 0.5037], ["O", 0.0222, 0.133, 0.8645], ["O", 0.2669, 0.7242, 0.7873], ["O", 0.9369, 0.7661, 0.9587], ["O", 0.9372, 0.2527, 0.7892], ["Sc", 0.6086, 0.1348, 0.8583], ["Sc", 0.2746, 0.075, 0.5459], ["O", 0.2282, 0.0563, 0.6617], ["O", 0.2911, 0.4667, 0.9554], ["O", 0.1253, 0.3993, 0.632], ["O", 0.7986, 0.0558, 0.6558], ["O", 0.5609, 0.9541, 0.8464], ["O", 0.4875, 0.7953, 0.7486], ["Sc", 0.6847, 0.333, 0.603], ["O", 0.5934, 0.6409, 0.6615], ["O", 0.2483, 0.8757, 0.7178], ["O", 0.3033, 0.5332, 0.6822], ["O", 0.1455, 0.6526, 0.9809], ["Hf", 0.5548, 0.7977, 0.8845], ["O", 0.4175, 0.287, 0.7636], ["Sc", 0.7883, 0.9666, 0.5246], ["O", 0.6306, 0.449, 0.7863], ["Hf", 0.6287, 0.566, 0.5426], ["O", 0.6313, 0.6187, 0.472], ["O", 0.9776, 0.445, 0.4955], ["O", 0.6539, 0.9479, 0.5812], ["Hf", 0.6355, 0.7793, 0.6103], ["O", 0.1355, 0.1276, 0.9812], ["O", 0.3301, 0.2329, 0.5822], ["Hf", 0.3024, 0.888, 0.8176], ["Sc", 0.9692, 0.3078, 0.8551], ["O", 0.6249, 0.0942, 0.4674], ["O", 0.1177, 0.3752, 0.7326], ["O", 0.2978, 0.5403, 0.5861], ["Hf", 0.5294, 0.2496, 0.7021], ["O", 0.337, 0.5136, 0.7734], ["O", 0.508, 0.4322, 0.6902], ["O", 0.6306, 0.6135, 0.9846], ["O", 0.5798, 0.2157, 0.6381], ["Hf", 0.8702, 0.9394, 0.7023], ["Sc", 0.9951, 0.4534, 0.7753], ["Sc", 0.0998, 0.7783, 0.7571], ["O", 0.1209, 0.9075, 0.8058], ["O", 0.9293, 0.7939, 0.7375], ["Hf", 0.2094, 0.5719, 0.8294], ["O", 0.1229, 0.6199, 0.4649], ["Sc", 0.2016, 0.8814, 0.6463], ["Sc", 0.311, 0.1787, 0.8204], ["O", 0.8721, 0.2627, 0.5954], ["Sc", 0.686, 0.4809, 0.7045], ["O", 0.8263, 0.0343, 0.9521], ["O", 0.8954, 0.4643, 0.7154], ["O", 0.8007, 0.1985, 0.5013], ["O", 0.0087, 0.9086, 0.6504]]}, "structure_after_r2scan": {"lattice_angstrom": [[10.88, 0.0, 0.0], [0.0, 10.88, 0.0], [0.0, 0.0, 30.237]], "sites_fractional": [["Si", 0.0217, 0.0242, 0.4484], ["Si", 0.2256, 0.2349, 0.4517], ["Si", 0.0191, 0.519, 0.4501], ["Si", 0.2316, 0.7222, 0.4533], ["Si", 0.491, 0.0276, 0.455], ["Si", 0.7314, 0.1984, 0.4515], ["Si", 0.5192, 0.5152, 0.4498], ["Si", 0.7177, 0.7388, 0.4491], ["Si", 0.1194, 0.3746, 0.4054], ["Si", 0.3701, 0.135, 0.4049], ["Si", 0.1306, 0.8732, 0.4085], ["Si", 0.3732, 0.6208, 0.4061], ["Si", 0.6296, 0.3645, 0.4104], ["Si", 0.8768, 0.1194, 0.4016], ["Si", 0.5999, 0.875, 0.4075], ["Si", 0.8716, 0.6301, 0.4083], ["Si", 0.9973, 0.2514, 0.3588], ["Si", 0.2511, 0.9988, 0.361], ["Si", 0.0001, 0.7527, 0.3617], ["Si", 0.2495, 0.4952, 0.3602], ["Si", 0.5008, 0.2531, 0.3604], ["Si", 0.7427, 0.9917, 0.3608], ["Si", 0.4935, 0.7466, 0.3593], ["Si", 0.7509, 0.4974, 0.3626], ["Si", 0.125, 0.125, 0.3148], ["Si", 0.375, 0.375, 0.3148], ["Si", 0.125, 0.625, 0.3148], ["Si", 0.375, 0.875, 0.3148], ["Si", 0.625, 0.125, 0.3148], ["Si", 0.875, 0.375, 0.3148], ["Si", 0.625, 0.625, 0.3148], ["Si", 0.875, 0.875, 0.3148], ["Si", 0.0, 0.0, 0.2699], ["Si", 0.25, 0.25, 0.2699], ["Si", 0.0, 0.5, 0.2699], ["Si", 0.25, 0.75, 0.2699], ["Si", 0.5, 0.0, 0.2699], ["Si", 0.75, 0.25, 0.2699], ["Si", 0.5, 0.5, 0.2699], ["Si", 0.75, 0.75, 0.2699], ["Si", 0.125, 0.375, 0.2249], ["Si", 0.375, 0.125, 0.2249], ["Si", 0.125, 0.875, 0.2249], ["Si", 0.375, 0.625, 0.2249], ["Si", 0.625, 0.375, 0.2249], ["Si", 0.875, 0.125, 0.2249], ["Si", 0.625, 0.875, 0.2249], ["Si", 0.875, 0.625, 0.2249], ["Si", 0.0, 0.25, 0.1799], ["Si", 0.25, 0.0, 0.1799], ["Si", 0.0, 0.75, 0.1799], ["Si", 0.25, 0.5, 0.1799], ["Si", 0.5, 0.25, 0.1799], ["Si", 0.75, 0.0, 0.1799], ["Si", 0.5, 0.75, 0.1799], ["Si", 0.75, 0.5, 0.1799], ["Si", 0.125, 0.125, 0.1349], ["Si", 0.375, 0.375, 0.1349], ["Si", 0.125, 0.625, 0.1349], ["Si", 0.375, 0.875, 0.1349], ["Si", 0.625, 0.125, 0.1349], ["Si", 0.875, 0.375, 0.1349], ["Si", 0.625, 0.625, 0.1349], ["Si", 0.875, 0.875, 0.1349], ["Si", 0.0004, 0.9999, 0.0903], ["Si", 0.2531, 0.2519, 0.0875], ["Si", 0.0006, 0.4954, 0.0899], ["Si", 0.2518, 0.7523, 0.089], ["Si", 0.5042, 0.9952, 0.0875], ["Si", 0.7497, 0.2532, 0.0906], ["Si", 0.4949, 0.5024, 0.0906], ["Si", 0.7539, 0.7501, 0.0873], ["Si", 0.1293, 0.3837, 0.0414], ["Si", 0.3815, 0.1238, 0.0422], ["Si", 0.121, 0.8748, 0.0442], ["Si", 0.3809, 0.6314, 0.0432], ["Si", 0.6174, 0.3751, 0.0474], ["Si", 0.8833, 0.1346, 0.0463], ["Si", 0.6311, 0.8734, 0.038], ["Si", 0.8763, 0.6136, 0.0436], ["Si", 0.0275, 0.2348, 0.9974], ["Si", 0.2341, 0.0161, 0.0007], ["Si", 0.0173, 0.7245, 0.0006], ["Si", 0.2366, 0.5327, 0.9978], ["Si", 0.5236, 0.2357, 0.9975], ["Si", 0.745, 0.0324, 0.0006], ["Si", 0.5291, 0.7204, 0.9938], ["Si", 0.727, 0.5049, 0.0009], ["O", 0.4086, 0.0263, 0.4995], ["Sc", 0.6309, 0.7771, 0.7086], ["O", 0.5036, 0.6951, 0.5721], ["O", 0.7337, 0.6382, 0.7377], ["Sc", 0.4584, 0.4276, 0.8083], ["O", 0.6513, 0.1461, 0.7975], ["O", 0.3147, 0.7304, 0.6358], ["O", 0.5621, 0.8839, 0.6577], ["O", 0.1302, 0.1213, 0.4686], ["O", 0.858, 0.9239, 0.8488], ["O", 0.8422, 0.4556, 0.8182], ["Sc", 0.9479, 0.0866, 0.6129], ["O", 0.2318, 0.2533, 0.8901], ["Sc", 0.2075, 0.7948, 0.9198], ["Sc", 0.3068, 0.756, 0.5652], ["O", 0.1026, 0.6786, 0.6928], ["Sc", 0.7221, 0.5942, 0.8044], ["Sc", 0.8878, 0.334, 0.5316], ["O", 0.6019, 0.6691, 0.8441], ["O", 0.0563, 0.6204, 0.7835], ["O", 0.4987, 0.0732, 0.7137], ["Hf", 0.8728, 0.8881, 0.9125], ["Sc", 0.4397, 0.5626, 0.6339], ["Sc", 0.3603, 0.3953, 0.548], ["O", 0.3486, 0.4899, 0.8571], ["O", 0.194, 0.1463, 0.7645], ["Sc", 0.912, 0.6482, 0.6964], ["O", 0.3519, 0.8115, 0.8747], ["Sc", 0.3093, 0.0521, 0.7218], ["O", 0.9375, 0.9789, 0.4884], ["O", 0.689, 0.2968, 0.7211], ["O", 0.7367, 0.4291, 0.5426], ["O", 0.9613, 0.5879, 0.6324], ["O", 0.2693, 0.9702, 0.9511], ["Sc", 0.7897, 0.2457, 0.9418], ["Hf", 0.2949, 0.4052, 0.7229], ["O", 0.1432, 0.6741, 0.879], ["O", 0.28, 0.2861, 0.4984], ["O", 0.4782, 0.4803, 0.5009], ["O", 0.0162, 0.2094, 0.666], ["O", 0.7087, 0.9292, 0.7347], ["Sc", 0.9354, 0.3871, 0.6499], ["O", 0.7517, 0.4399, 0.6447], ["O", 0.5292, 0.4521, 0.5844], ["O", 0.7611, 0.2401, 0.8779], ["O", 0.3275, 0.2571, 0.6823], ["Sc", 0.7437, 0.301, 0.7835], ["O", 0.9754, 0.2579, 0.9469], ["O", 0.7704, 0.4162, 0.9609], ["O", 0.0948, 0.42, 0.8316], ["Sc", 0.3458, 0.7061, 0.7293], ["O", 0.8938, 0.9342, 0.5731], ["O", 0.7582, 0.6825, 0.5738], ["Sc", 0.3622, 0.3647, 0.9078], ["Hf", 0.1574, 0.5912, 0.6348], ["O", 0.2814, 0.9337, 0.5809], ["Hf", 0.1467, 0.0971, 0.9084], ["O", 0.1084, 0.1333, 0.5818], ["O", 0.4857, 0.2786, 0.9486], ["O", 0.9518, 0.0446, 0.7456], ["O", 0.1112, 0.7413, 0.5927], ["O", 0.0695, 0.9236, 0.9066], ["O", 0.7441, 0.8093, 0.4949], ["Sc", 0.0437, 0.2012, 0.7343], ["O", 0.8017, 0.7826, 0.6564], ["O", 0.463, 0.2642, 0.8505], ["O", 0.4693, 0.7603, 0.9472], ["Hf", 0.9288, 0.7752, 0.6034], ["O", 0.258, 0.043, 0.8595], ["O", 0.7059, 0.8209, 0.9161], ["O", 0.3856, 0.0235, 0.7875], ["Sc", 0.9705, 0.0192, 0.8146], ["Sc", 0.5691, 0.9886, 0.773], ["Hf", 0.1974, 0.2247, 0.6317], ["Sc", 0.6227, 0.0409, 0.6361], ["O", 0.6487, 0.147, 0.9845], ["O", 0.2901, 0.7591, 0.5001], ["O", 0.0165, 0.1432, 0.8626], ["O", 0.2639, 0.7313, 0.7895], ["O", 0.9458, 0.7687, 0.9571], ["O", 0.9315, 0.2597, 0.7871], ["Sc", 0.604, 0.1428, 0.8593], ["Sc", 0.2732, 0.0866, 0.5436], ["O", 0.2231, 0.0582, 0.6626], ["O", 0.291, 0.4702, 0.9545], ["O", 0.1226, 0.4021, 0.6325], ["O", 0.7958, 0.0584, 0.6535], ["O", 0.5598, 0.9609, 0.8492], ["O", 0.492, 0.7971, 0.7493], ["Sc", 0.6798, 0.3388, 0.6012], ["O", 0.5862, 0.6467, 0.6602], ["O", 0.2494, 0.8695, 0.7166], ["O", 0.2989, 0.5455, 0.6802], ["O", 0.1449, 0.6517, 0.9811], ["Hf", 0.5495, 0.7994, 0.8849], ["O", 0.4059, 0.2954, 0.7641], ["Sc", 0.7823, 0.9679, 0.5215], ["O", 0.6247, 0.4526, 0.7836], ["Hf", 0.6239, 0.5699, 0.5403], ["O", 0.6293, 0.6178, 0.4693], ["O", 0.9761, 0.4488, 0.4945], ["O", 0.6502, 0.95, 0.5787], ["Hf", 0.6314, 0.7821, 0.6085], ["O", 0.1338, 0.1281, 0.9831], ["O", 0.3287, 0.2365, 0.5829], ["Hf", 0.2906, 0.8955, 0.8211], ["Sc", 0.957, 0.3151, 0.8532], ["O", 0.6282, 0.0925, 0.4671], ["O", 0.1216, 0.3757, 0.7346], ["O", 0.2917, 0.5379, 0.5833], ["Hf", 0.5207, 0.251, 0.699], ["O", 0.343, 0.5304, 0.7688], ["O", 0.4991, 0.4357, 0.6892], ["O", 0.6309, 0.6117, 0.9842], ["O", 0.5758, 0.2184, 0.6364], ["Hf", 0.8675, 0.9451, 0.7011], ["Sc", 0.9917, 0.4572, 0.7733], ["Sc", 0.0977, 0.7824, 0.7538], ["O", 0.1119, 0.9086, 0.8041], ["O", 0.9262, 0.7976, 0.7348], ["Hf", 0.2001, 0.5791, 0.8299], ["O", 0.1233, 0.6207, 0.4638], ["Sc", 0.1993, 0.8835, 0.6443], ["Sc", 0.3055, 0.184, 0.8198], ["O", 0.8667, 0.2673, 0.5947], ["Sc", 0.6766, 0.4845, 0.7028], ["O", 0.8192, 0.031, 0.952], ["O", 0.8953, 0.4651, 0.7129], ["O", 0.801, 0.205, 0.4996], ["O", 0.0055, 0.9134, 0.6483]]}, "definitions": "The barrier for holes is the channel's valence edge less the insulator's, and that for electrons is the insulator's conduction edge less the channel's. By our own rule, the glass's valence edge passes over one filled level for every 20 anions, which in oxides usually puts it 0.2 to 0.7 eV under the highest, and with nitrogen can put it further. Its conduction edge passes over up to as many empty levels that are spread over fewer than ten atoms.", "run_times": ["r²SCAN and HSE06 on the channel's crystal in our DFT code (8 atoms): 26 s on 16 vCPUs (Intel Xeon).", "melt, quench and vibrations of the glass with PET-MAD, 6 runs (106 atoms): 2,144 to 2,496 s each on 4 vCPUs (AMD EPYC).", "r²SCAN relaxation of the glass in our DFT code, 6 runs (106 atoms): 123 to 432 s each on 16 vCPUs (AMD EPYC).", "levels of the glass in our DFT code, once with HSE06 and twice with dielectric-dependent PBE0, 6 runs (106 atoms): 331 to 593 s each on 16 vCPUs (AMD EPYC).", "melt and quench of the insulator on the channel with PET-MAD, 10 runs (218 atoms): 603 to 1,616 s each on 16 vCPUs (AMD EPYC, Intel Xeon).", "r²SCAN relaxation of the stack in our DFT code, 10 runs (218 atoms): 156 to 332 s each on 16 vCPUs (AMD EPYC, Intel Xeon)."]}